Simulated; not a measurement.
{"material": "YAu on diamond(111)", "family": "contacts to diamond", "design": {"semiconductor": "diamond", "face": "(111)", "contact": "YAu", "termination": null}, "name": "YAu on diamond(111)", "semiconductor": "diamond", "semiconductor_face": "(111)", "contact": "YAu", "contact_structure": "relaxed from COD 1510318", "contact_space_group": "Pm-3m", "spin": "none, so any magnetic order is left out", "terminating_element": null, "segregated_element": null, "method": "Periodic cells of alternating semiconductor and contact, each with two interfaces and its own orientation of the contact, which takes the strain. The learned potential PET-MAD chose each cell's endings and arrangement. Our DFT code then relaxed all but the semiconductor's middle in r²SCAN (PAW, 480 eV). A barrier joins r²SCAN's Fermi level to the bulk's HSE06 band edges through the electrostatic potential in that middle, with spin–orbit coupling in the valence edge. It and the interface energy are means of the cell's two interfaces. The interface energy is against the bulk semiconductor and the strained contact, whose strain energy is the learned potential's, at the chemical potentials given, and against the pure element for any added atoms. A relaxation has settled once its forces are under 0.12 eV/Å and the next step promises under 0.03 eV, or once they are under 0.35 eV/Å and two steps have gained under 0.03 eV.", "check_against_measurements": {"summary": "This method failed its comparison with measurements on such contacts. Against published hole barriers of 38 contacts on bare or terminated diamond, it was 0.62 eV off (root mean square), and 0.31 eV too high on average. The difference between two contacts or terminations was 0.66 eV off, which ties with the 0.67 eV of predicting none. Compounds and interface energies are unchecked. That comparison came before terminated faces were made to keep their order, and a rerun of most of those cases was no better. The calculated gap is 5.30 eV, against a measured 5.47 (as quoted by Baumann and Nemanich, Journal of Applied Physics 83, 2072, 1998). So these values are this method's, and aren't known to be a real contact's.", "properties": {}}, "notes": ["every interface is clean and at 0 K; the search lets the outer 3 to 4 Å of each crystal mix, which for a reactive metal can take up most or all of the contact, as that may be only 11 Å thick", "the search is short and can miss the lowest arrangement, and the barriers have no image lowering or band bending", "the k-mesh is shifted to leave out the zone's centre, so states at a band's very edge aren't sampled; a negative barrier means that the Fermi level lies in the band, and its size is rough", "VASP supplied the band edges' small steps from the k-mesh to the true extrema, and the spin–orbit shift"], "electron_barrier_eV": 4.26, "hole_barrier_eV": 1.04, "hse06_band_gap_eV": 5.3, "interface_energy_J_per_m2": 3.42, "values_are": "means over the cells", "cells_without_a_result": 0, "barrier_standard_error_eV": 0.2, "barrier_standard_error_is": "from the difference between a cell's two interfaces", "chemical_potentials_against_the_elements_eV": {"C": 0.0, "Y": -0.94, "Au": -0.94}, "cells": [{"contact_face": "(111)", "contact_strains_percent": [-0.7, -0.7], "area_angstrom2": 22.0, "formula": "C67Au5Y6", "electron_barrier_eV": 4.27, "hole_barrier_eV": 1.02, "interface_energy_J_per_m2": 3.39, "rough_electron_barriers_at_the_semiconductors_upper_and_lower_faces_from_the_field_in_its_middle_eV": [4.54, 4.01], "k_mesh": [6, 6, 1], "largest_force_eV_per_angstrom": 0.246, "relaxation_settled": true, "thickest_mixed_layer_angstrom": 0.0, "contact_atoms": 11, "contact_atoms_over_3.6_angstrom_from_the_semiconductors": 6, "structure_from_the_learned_potential": {"lattice_angstrom": [[5.035, 0.0, 0.0], [-2.518, 4.361, 0.0], [-2.534, 1.445, 29.116]], "species": ["Y", "Au", "Y", "C", "C", "C", "C", "C", "C", "C", "C", "C", "C", "C", "C", "C", "C", "C", "C", "C", "C", "C", "C", "C", "C", "C", "C", "C", "C", "C", "C", "C", "C", "C", "C", "C", "C", "C", "C", "C", "C", "C", "C", "C", "C", "C", "C", "C", "C", "C", "C", "C", "C", "C", "C", "C", "C", "C", "C", "C", "C", "C", "C", "C", "C", "C", "C", "C", "C", "C", "Y", "Au", "Y", "Au", "Y", "Au", "Y", "Au"], "cartesian_positions_angstrom": [[-1.253, 3.636, -12.178], [3.778, 0.731, -11.04], [1.258, 2.184, -10.205], [-0.019, 2.919, -8.46], [2.535, 2.92, -8.458], [1.259, 0.713, -8.46], [3.78, 0.726, -8.497], [1.26, 3.643, -8.036], [-1.258, 3.64, -8.019], [2.53, 1.449, -8.036], [-0.008, 1.45, -8.032], [-1.261, 3.629, -6.412], [1.258, 3.635, -6.414], [2.519, 1.449, -6.412], [-0.008, 1.451, -6.412], [1.254, 2.175, -5.925], [0.0, 0.003, -5.918], [3.776, 2.177, -5.918], [-0.004, 4.358, -5.916], [0.007, 4.36, -4.369], [1.264, 2.179, -4.373], [5.035, 0.0, -4.369], [3.78, 2.175, -4.369], [1.262, 0.728, -3.856], [0.006, 2.903, -3.856], [3.779, 0.725, -3.851], [2.52, 2.905, -3.855], [1.259, 0.727, -2.313], [0.0, 2.907, -2.313], [3.777, 0.727, -2.313], [2.518, 2.907, -2.313], [2.518, 1.454, -1.799], [1.259, 3.634, -1.799], [0.0, 1.454, -1.799], [-1.259, 3.634, -1.799], [2.518, 1.454, -0.257], [1.259, 3.634, -0.257], [0.0, 1.454, -0.257], [-1.259, 3.634, -0.257], [-1.259, 2.18, 0.257], [-2.518, 4.361, 0.257], [1.259, 2.18, 0.257], [0.0, 4.361, 0.257], [-1.259, 2.18, 1.799], [-2.518, 4.361, 1.799], [1.259, 2.18, 1.799], [0.0, 4.361, 1.799], [0.0, 2.907, 2.313], [1.259, 0.727, 2.313], [2.518, 2.907, 2.313], [3.777, 0.727, 2.313], [-0.004, 2.905, 3.852], [1.253, 0.727, 3.866], [2.517, 2.905, 3.867], [3.77, 0.725, 3.833], [2.517, 1.449, 4.349], [-0.01, 1.451, 4.348], [1.254, 3.637, 4.346], [-1.258, 3.634, 4.41], [2.496, 1.458, 5.879], [-0.0, 1.452, 5.877], [1.256, 3.621, 5.875], [-1.264, 3.628, 6.063], [1.246, 2.178, 6.356], [3.77, 2.129, 6.459], [2.552, 0.017, 6.457], [4.993, 0.016, 6.45], [3.776, 1.616, 7.948], [3.003, 0.278, 7.946], [4.553, 0.274, 7.947], [1.258, 2.177, 8.687], [-1.262, 3.625, 9.65], [3.776, 0.724, 10.521], [1.247, 2.178, 11.95], [-1.265, 3.628, 12.69], [3.768, 0.718, 13.74], [1.252, 2.172, 14.934], [-1.27, 3.629, 15.76]]}, "structure_relaxed_in_r2scan": {"lattice_angstrom": [[5.035, 0.0, 0.0], [-2.518, 4.361, 0.0], [-2.496, 1.431, 29.02]], "species": ["Y", "Au", "Y", "C", "C", "C", "C", "C", "C", "C", "C", "C", "C", "C", "C", "C", "C", "C", "C", "C", "C", "C", "C", "C", "C", "C", "C", "C", "C", "C", "C", "C", "C", "C", "C", "C", "C", "C", "C", "C", "C", "C", "C", "C", "C", "C", "C", "C", "C", "C", "C", "C", "C", "C", "C", "C", "C", "C", "C", "C", "C", "C", "C", "C", "C", "C", "C", "C", "C", "C", "Y", "Au", "Y", "Au", "Y", "Au", "Y", "Au"], "cartesian_positions_angstrom": [[-1.232, 3.621, -12.187], [3.795, 0.718, -10.971], [1.281, 2.17, -10.223], [-0.006, 2.914, -8.429], [2.535, 2.912, -8.422], [1.262, 0.713, -8.422], [3.781, 0.726, -8.5], [1.265, 3.641, -8.007], [-1.254, 3.633, -8.033], [2.528, 1.448, -8.005], [-0.004, 1.45, -8.007], [-1.254, 3.634, -6.413], [1.261, 3.635, -6.417], [2.521, 1.455, -6.415], [0.004, 1.458, -6.417], [1.262, 2.182, -5.916], [0.004, 0.002, -5.922], [3.78, 2.182, -5.916], [0.003, 4.362, -5.915], [0.001, 4.362, -4.363], [1.262, 2.182, -4.365], [5.038, 0.001, -4.371], [3.778, 2.182, -4.364], [1.26, 0.728, -3.857], [0.003, 2.908, -3.856], [3.78, 0.727, -3.856], [2.52, 2.91, -3.855], [1.259, 0.727, -2.313], [0.0, 2.907, -2.313], [3.777, 0.727, -2.313], [2.518, 2.907, -2.313], [2.518, 1.454, -1.799], [1.259, 3.634, -1.799], [0.0, 1.454, -1.799], [-1.259, 3.634, -1.799], [2.518, 1.454, -0.257], [1.259, 3.634, -0.257], [0.0, 1.454, -0.257], [-1.259, 3.634, -0.257], [-1.259, 2.18, 0.257], [-2.518, 4.361, 0.257], [1.259, 2.18, 0.257], [0.0, 4.361, 0.257], [-1.259, 2.18, 1.799], [-2.518, 4.361, 1.799], [1.259, 2.18, 1.799], [0.0, 4.361, 1.799], [0.0, 2.907, 2.313], [1.259, 0.727, 2.313], [2.518, 2.907, 2.313], [3.777, 0.727, 2.313], [-0.018, 2.912, 3.863], [1.249, 0.725, 3.862], [2.511, 2.908, 3.862], [3.777, 0.728, 3.838], [2.518, 1.448, 4.351], [-0.01, 1.456, 4.359], [1.248, 3.64, 4.353], [-1.272, 3.637, 4.412], [2.51, 1.458, 5.878], [0.008, 1.459, 5.884], [1.258, 3.623, 5.88], [-1.258, 3.637, 6.058], [1.259, 2.18, 6.378], [3.776, 2.135, 6.448], [2.561, 0.025, 6.451], [4.993, 0.023, 6.447], [3.771, 1.617, 7.943], [2.998, 0.279, 7.949], [4.546, 0.277, 7.945], [1.261, 2.172, 8.714], [-1.249, 3.62, 9.516], [3.788, 0.714, 10.539], [1.254, 2.177, 11.883], [-1.246, 3.62, 12.647], [3.807, 0.703, 13.656], [1.301, 2.149, 14.837], [-1.184, 3.584, 15.689]]}}, {"contact_face": "(111)", "contact_strains_percent": [-0.7, -0.7], "area_angstrom2": 22.0, "formula": "C67Au5Y6", "electron_barrier_eV": 4.24, "hole_barrier_eV": 1.06, "interface_energy_J_per_m2": 3.44, "rough_electron_barriers_at_the_semiconductors_upper_and_lower_faces_from_the_field_in_its_middle_eV": [3.94, 4.54], "k_mesh": [6, 6, 1], "largest_force_eV_per_angstrom": 0.204, "relaxation_settled": true, "thickest_mixed_layer_angstrom": 0.0, "contact_atoms": 11, "contact_atoms_over_3.6_angstrom_from_the_semiconductors": 6, "structure_from_the_learned_potential": {"lattice_angstrom": [[5.035, 0.0, 0.0], [-2.518, 4.361, 0.0], [1.284, 0.7, 29.524]], "species": ["Y", "Au", "Y", "C", "C", "C", "C", "C", "C", "C", "C", "C", "C", "C", "C", "C", "C", "C", "C", "C", "C", "C", "C", "C", "C", "C", "C", "C", "C", "C", "C", "C", "C", "C", "C", "C", "C", "C", "C", "C", "C", "C", "C", "C", "C", "C", "C", "C", "C", "C", "C", "C", "C", "C", "C", "C", "C", "C", "C", "C", "C", "C", "C", "C", "C", "C", "C", "C", "C", "C", "Y", "Au", "Y", "Au", "Y", "Au", "Y", "Au"], "cartesian_positions_angstrom": [[1.224, 2.215, -10.518], [3.723, 0.772, -9.618], [-1.304, 3.671, -8.738], [0.474, 1.742, -7.919], [1.251, 3.086, -7.918], [2.033, 1.736, -7.912], [0.041, 1.477, -6.429], [2.48, 1.483, -6.426], [1.248, 3.599, -6.43], [-1.26, 3.635, -6.425], [-2.511, 4.353, -5.957], [-0.019, 4.364, -5.954], [-1.255, 2.194, -5.956], [1.259, 2.189, -5.804], [5.028, 0.001, -4.375], [2.522, 0.007, -4.376], [3.778, 2.177, -4.374], [1.254, 2.178, -4.321], [1.253, 0.722, -3.845], [-0.002, 2.913, -3.846], [3.778, 0.728, -3.854], [2.52, 2.906, -3.85], [1.259, 0.727, -2.313], [0.0, 2.907, -2.313], [3.777, 0.727, -2.313], [2.518, 2.907, -2.313], [2.518, 1.454, -1.799], [1.259, 3.634, -1.799], [0.0, 1.454, -1.799], [-1.259, 3.634, -1.799], [2.518, 1.454, -0.257], [1.259, 3.634, -0.257], [0.0, 1.454, -0.257], [-1.259, 3.634, -0.257], [-1.259, 2.18, 0.257], [-2.518, 4.361, 0.257], [1.259, 2.18, 0.257], [0.0, 4.361, 0.257], [-1.259, 2.18, 1.799], [-2.518, 4.361, 1.799], [1.259, 2.18, 1.799], [0.0, 4.361, 1.799], [0.0, 2.907, 2.313], [1.259, 0.727, 2.313], [2.518, 2.907, 2.313], [3.777, 0.727, 2.313], [0.001, 2.913, 3.854], [1.266, 0.731, 3.855], [2.522, 2.91, 3.855], [3.781, 0.733, 3.855], [1.261, 3.64, 4.37], [2.523, 1.458, 4.365], [-1.254, 3.641, 4.366], [0.006, 1.46, 4.366], [1.26, 3.639, 5.915], [-1.258, 3.639, 5.915], [0.004, 1.46, 5.921], [2.524, 1.458, 5.911], [1.265, 2.187, 6.404], [2.52, 4.364, 6.409], [-1.259, 2.187, 6.408], [0.0, 4.367, 6.418], [1.271, 2.189, 8.026], [3.781, 2.193, 8.027], [2.523, 4.37, 8.033], [0.001, 4.37, 8.046], [2.523, 2.914, 8.444], [0.008, 2.923, 8.456], [3.769, 0.735, 8.461], [1.272, 0.732, 8.467], [0.003, 1.464, 10.268], [-0.003, 4.369, 11.753], [2.52, 2.915, 12.572], [-0.0, 1.459, 13.543], [0.002, 4.365, 14.634], [2.512, 2.914, 15.883], [-0.0, 1.457, 16.815], [0.004, 4.362, 17.569]]}, "structure_relaxed_in_r2scan": {"lattice_angstrom": [[5.035, 0.0, 0.0], [-2.518, 4.361, 0.0], [1.307, 0.702, 29.188]], "species": ["Y", "Au", "Y", "C", "C", "C", "C", "C", "C", "C", "C", "C", "C", "C", "C", "C", "C", "C", "C", "C", "C", "C", "C", "C", "C", "C", "C", "C", "C", "C", "C", "C", "C", "C", "C", "C", "C", "C", "C", "C", "C", "C", "C", "C", "C", "C", "C", "C", "C", "C", "C", "C", "C", "C", "C", "C", "C", "C", "C", "C", "C", "C", "C", "C", "C", "C", "C", "C", "C", "C", "Y", "Au", "Y", "Au", "Y", "Au", "Y", "Au"], "cartesian_positions_angstrom": [[1.212, 2.206, -10.531], [3.702, 0.77, -9.468], [-1.316, 3.666, -8.708], [0.471, 1.737, -7.927], [1.246, 3.08, -7.925], [2.029, 1.733, -7.921], [0.038, 1.478, -6.43], [2.477, 1.476, -6.429], [1.253, 3.59, -6.429], [-1.265, 3.632, -6.415], [-2.515, 4.358, -5.962], [-0.016, 4.356, -5.965], [-1.261, 2.189, -5.962], [1.259, 2.181, -5.808], [5.033, 0.001, -4.381], [2.53, 0.004, -4.385], [3.781, 2.175, -4.382], [1.259, 2.178, -4.327], [1.264, 0.718, -3.855], [-0.002, 2.912, -3.853], [3.782, 0.728, -3.862], [2.523, 2.907, -3.855], [1.259, 0.727, -2.313], [0.0, 2.907, -2.313], [3.777, 0.727, -2.313], [2.518, 2.907, -2.313], [2.518, 1.454, -1.799], [1.259, 3.634, -1.799], [0.0, 1.454, -1.799], [-1.259, 3.634, -1.799], [2.518, 1.454, -0.257], [1.259, 3.634, -0.257], [0.0, 1.454, -0.257], [-1.259, 3.634, -0.257], [-1.259, 2.18, 0.257], [-2.518, 4.361, 0.257], [1.259, 2.18, 0.257], [0.0, 4.361, 0.257], [-1.259, 2.18, 1.799], [-2.518, 4.361, 1.799], [1.259, 2.18, 1.799], [0.0, 4.361, 1.799], [0.0, 2.907, 2.313], [1.259, 0.727, 2.313], [2.518, 2.907, 2.313], [3.777, 0.727, 2.313], [0.001, 2.907, 3.857], [1.261, 0.728, 3.858], [2.518, 2.908, 3.853], [3.78, 0.726, 3.857], [1.26, 3.633, 4.367], [2.522, 1.455, 4.367], [-1.259, 3.633, 4.367], [0.002, 1.454, 4.366], [1.258, 3.635, 5.92], [-1.256, 3.638, 5.92], [-0.0, 1.455, 5.92], [2.52, 1.45, 5.92], [1.26, 2.18, 6.412], [2.517, 4.362, 6.412], [-1.259, 2.183, 6.415], [0.004, 4.36, 6.424], [1.271, 2.183, 8.024], [3.772, 2.193, 8.022], [2.522, 4.361, 8.023], [0.006, 4.363, 8.034], [2.518, 2.915, 8.462], [0.007, 2.917, 8.431], [3.773, 0.731, 8.431], [1.273, 0.723, 8.432], [0.014, 1.45, 10.264], [-0.003, 4.365, 11.483], [2.531, 2.901, 12.343], [0.029, 1.438, 13.464], [0.007, 4.357, 14.407], [2.528, 2.902, 15.538], [0.006, 1.45, 16.553], [0.024, 4.346, 17.334]]}}], "notes_on_the_results": {"notes": ["the chemical potentials given are in the middle of the range that the two crystals allow; the search could add or remove atoms at those, as if from a reservoir, and the interface energy includes what that gained; had the two crystals been their only source, with pure elements left over, the same cells would give about 3.8 J/m², or less if those elements reacted in turn"]}, "run_times": ["structure search with the learned potential PET-MAD, 2 runs (78 atoms): 399 to 632 s each on 16 vCPUs (AMD EPYC).", "r²SCAN relaxation in our DFT code, 2 runs (78 atoms): 155 to 700 s each on 16 vCPUs (Intel Xeon).", "r²SCAN single point in our DFT code (78 atoms): 62 s on 16 vCPUs (AMD EPYC).", "r²SCAN single point in our DFT code (78 atoms): 40 s on 16 vCPUs (AMD EPYC)."]}